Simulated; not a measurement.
{"formula": "Sr2Pt2Zn", "space_group": "C2/c", "property": "plasma frequency and Fermi velocity", "method": {"name": "r²SCAN", "program": "The DFT code and BoltzTraP2 26.3.1", "known_error": "In our tests on 28 metals, its plasma frequencies missed the measured ones by 13% in the median and were mostly too high, most of all in the magnets Fe and FeSn, at 1.7 and 2.6 times the measured."}, "notes": ["BoltzTraP2 interpolated the bands from 642 irreducible k-points. The sums over the Fermi surface are at 300 K, without spin–orbit coupling. The plasma frequency is Drude's, unscreened. All electrons are taken to have one mean free path λ, which isn't calculated. Correlations that make electrons heavier are left out."], "structure": {"cell": {"a": 10.03, "b": 5.901, "c": 8.15, "beta": 102.57}, "sites": [["Sr", "8f", 0.1501, 0.1358, 0.1483], ["Pt", "8f", 0.1312, 0.3647, 0.5073], ["Zn", "4e", 0, 0.6025, 0.25]], "relaxed_in": "r²SCAN", "starting_structure": "a calculated one, made by putting other elements into a structure from the Materials Project or the Crystallography Open Database and relaxing it with the learned potential PET-OMat"}, "values": {"plasma_frequency_eV": 3.01, "rms_fermi_velocity_1e5_m_per_s": 4.97, "resistivity_times_mean_free_path_1e-16_ohm_m2": 28.7, "lowest_plasma_frequency_eV": 2.48, "highest_plasma_frequency_eV": 3.54, "resistivity_times_mean_free_path_along_best_axis_1e-16_ohm_m2": 21.8, "resistivity_times_mean_free_path_along_worst_axis_1e-16_ohm_m2": 40.7}, "ground_state": {"method": "r²SCAN", "program": "dft", "energy_above_hull_meV_per_atom": 0, "magnetic_order": "none"}, "notes_on_the_results": {"notes": ["The plasma frequency is 3.54 eV along [10−1], 2.91 along b and 2.48 at 11° from [101], with a root mean square of 3.01. On their own k-mesh, these sums have 0.33 states per eV and atom at the Fermi level.", "The resistivity times λ is 21.8 × 10⁻¹⁶ Ω m² at 5° from [10−1], 29.4 along b and 40.7 at 7° from [101], with a harmonic mean of 28.7."]}, "run_times": {"this_property": ["r²SCAN single point with band energies, 5 runs (10 atoms, 196 k-points): from 11 s (bands at 88 k-points) to 25 s (bands at 642 k-points) on 16 vCPUs (AMD EPYC), summing to 79 s.", "BoltzTraP2, band interpolation and Boltzmann transport, 3 runs (10 atoms, 5 bands): from 3 s (88 irreducible k-points) to 6 s (642 irreducible k-points) on 4 vCPUs (Intel Xeon), summing to 12 s.", "Together these used 22 vCPU-minutes."]}}